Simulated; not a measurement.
{"formula": "Mg48Si34O85(OH)62", "space_group": "Pm", "property": "a calculation that gave no result", "of": "relaxed structure and ground state", "method": {"name": "LAK", "program": "VASP 6.6.1", "in_general": "The crystal is relaxed with density functional theory in VASP, a plane-wave PAW code, using LAK, a meta-GGA functional, with spin. DFT starts from a learned potential's guess (PET-MAD or PET-OMat) where that lies near the starting structure, and from the starting structure too where the guess goes far. A few collinear magnetic orders are tried wherever a moment survives, and the relaxation keeps the starting symmetry unless such an order lowers it. All this is at 0 K, for perfectly ordered crystals, without zero-point energy, spin–orbit coupling, a Hubbard U or long-range dispersion forces. VASP gives the energies, forces and stresses, and our own optimiser moves the atoms and the cell, with the stress corrected for the finite cutoff."}, "notes": ["Its times may leave out other runs that it had begun."], "structure": {"relaxed_in": null, "starting_structure": "a measured one from the Crystallography Open Database", "before_relaxation": {"space_group": "Pm", "cell": {"a": 7.263, "b": 9.251, "c": 43.505, "beta": 91.32}, "sites": [["Mg", "1a", 0, 0, 0], ["Mg", "1a", 0.0065, 0, 0.2498], ["Mg", "1a", 0.0219, 0, 0.1245], ["Mg", "1a", 0.8448, 0, 0.6256], ["Mg", "1a", 0.8573, 0, 0.5014], ["Mg", "1a", 0.8692, 0, 0.7502], ["Mg", "1a", 0.9219, 0, 0.3759], ["Mg", "1a", 0.9344, 0, 0.8756], ["Mg", "1b", 0.0139, 0.5, 0.0623], ["Mg", "1b", 0.0186, 0.5, 0.1872], ["Mg", "1b", 0.8453, 0.5, 0.5637], ["Mg", "1b", 0.8519, 0.5, 0.6878], ["Mg", "1b", 0.8815, 0.5, 0.4389], ["Mg", "1b", 0.8974, 0.5, 0.813], ["Mg", "1b", 0.9692, 0.5, 0.3127], ["Mg", "1b", 0.9721, 0.5, 0.9379], ["Mg", "2c", 0.0014, 0.3338, 0.2498], ["Mg", "2c", 0.0011, 0.3336, 0.9999], ["Mg", "2c", 0.014, 0.1661, 0.0622], ["Mg", "2c", 0.0161, 0.1661, 0.1872], ["Mg", "2c", 0.0194, 0.3332, 0.1244], ["Mg", "2c", 0.8447, 0.3335, 0.6253], ["Mg", "2c", 0.8459, 0.1667, 0.5635], ["Mg", "2c", 0.8517, 0.1667, 0.6877], ["Mg", "2c", 0.8559, 0.3336, 0.5012], ["Mg", "2c", 0.8681, 0.3334, 0.75], ["Mg", "2c", 0.8794, 0.1657, 0.4388], ["Mg", "2c", 0.8963, 0.166, 0.8128], ["Mg", "2c", 0.921, 0.3336, 0.376], ["Mg", "2c", 0.9345, 0.3334, 0.8757], ["Mg", "2c", 0.9686, 0.1669, 0.3129], ["Mg", "2c", 0.9715, 0.1661, 0.9382], ["H", "1a", 0.1405, 0, 0.5445], ["H", "1a", 0.1405, 0, 0.6676], ["H", "1a", 0.1755, 0, 0.4204], ["H", "1a", 0.1815, 0, 0.7905], ["H", "1a", 0.2265, 0, 0.9153], ["H", "1a", 0.2555, 0, 0.2949], ["H", "1a", 0.2765, 0, 0.0413], ["H", "1a", 0.2845, 0, 0.1673], ["H", "1a", 0.5725, 0, 0.5842], ["H", "1a", 0.5845, 0, 0.7096], ["H", "1a", 0.5985, 0, 0.4579], ["H", "1a", 0.6355, 0, 0.8355], ["H", "1a", 0.6605, 0, 0.3304], ["H", "1a", 0.6875, 0, 0.9601], ["H", "1a", 0.7175, 0, 0.206], ["H", "1a", 0.7265, 0, 0.0832], ["H", "1b", 0.1325, 0.5, 0.6066], ["H", "1b", 0.1525, 0.5, 0.4822], ["H", "1b", 0.1535, 0.5, 0.729], ["H", "1b", 0.2105, 0.5, 0.8528], ["H", "1b", 0.2135, 0.5, 0.3575], ["H", "1b", 0.2605, 0.5, 0.9781], ["H", "1b", 0.2765, 0.5, 0.2302], ["H", "1b", 0.2845, 0.5, 0.1045], ["H", "1b", 0.5745, 0.5, 0.6464], ["H", "1b", 0.5785, 0.5, 0.521], ["H", "1b", 0.6095, 0.5, 0.7728], ["H", "1b", 0.6285, 0.5, 0.3937], ["H", "1b", 0.6535, 0.5, 0.8976], ["H", "1b", 0.6925, 0.5, 0.2674], ["H", "1b", 0.7105, 0.5, 0.0217], ["H", "1b", 0.7255, 0.5, 0.145], ["H", "2c", 0.2295, 0.3324, 0.9156], ["H", "2c", 0.2495, 0.3331, 0.295], ["H", "2c", 0.2625, 0.1679, 0.9787], ["H", "2c", 0.2785, 0.333, 0.0418], ["H", "2c", 0.2795, 0.1669, 0.2303], ["H", "2c", 0.2815, 0.333, 0.1671], ["H", "2c", 0.2845, 0.1688, 0.1042], ["H", "2c", 0.5745, 0.1671, 0.5208], ["H", "2c", 0.5755, 0.3332, 0.5842], ["H", "2c", 0.5765, 0.1661, 0.6468], ["H", "2c", 0.5835, 0.3339, 0.7097], ["H", "2c", 0.5995, 0.332, 0.4584], ["H", "2c", 0.6035, 0.1664, 0.7729], ["H", "2c", 0.6245, 0.167, 0.3941], ["H", "2c", 0.6355, 0.3321, 0.8356], ["Si", "2c", 0.2237, 0.1664, 0.6068], ["Si", "2c", 0.2259, 0.3341, 0.5465], ["Si", "2c", 0.2276, 0.334, 0.6672], ["Si", "2c", 0.2363, 0.1654, 0.487], ["Si", "2c", 0.2411, 0.1661, 0.7277], ["Si", "2c", 0.2642, 0.3342, 0.4275], ["Si", "2c", 0.2656, 0.3336, 0.7876], ["Si", "2c", 0.3015, 0.1654, 0.8468], ["Si", "2c", 0.3011, 0.1663, 0.3674], ["Si", "2c", 0.5653, 0.1646, 0.9033], ["Si", "2c", 0.5739, 0.3353, 0.3224], ["Si", "2c", 0.605, 0.3339, 0.9627], ["Si", "2c", 0.6117, 0.1656, 0.2631], ["Si", "2c", 0.624, 0.1663, 0.0222], ["Si", "2c", 0.6313, 0.3332, 0.2032], ["Si", "2c", 0.6352, 0.3326, 0.0825], ["Si", "2c", 0.6374, 0.1655, 0.1428], ["O", "1a", 0.0028, 0, 0.5445], ["O", "1a", 0.0045, 0, 0.6676], ["O", "1a", 0.0376, 0, 0.4204], ["O", "1a", 0.0417, 0, 0.7905], ["O", "1a", 0.0889, 0, 0.9153], ["O", "1a", 0.116, 0, 0.2949], ["O", "1a", 0.1405, 0, 0.0413], ["O", "1a", 0.1491, 0, 0.1673], ["O", "1a", 0.3033, 0, 0.6045], ["O", "1a", 0.3166, 0, 0.4851], ["O", "1a", 0.3227, 0, 0.7249], ["O", "1a", 0.3697, 0, 0.8394], ["O", "1a", 0.3748, 0, 0.3688], ["O", "1a", 0.4905, 0, 0.9124], ["O", "1a", 0.5205, 0, 0.2613], ["O", "1a", 0.5505, 0, 0.1436], ["O", "1a", 0.5535, 0, 0.0225], ["O", "1a", 0.7071, 0, 0.5842], ["O", "1a", 0.7215, 0, 0.7096], ["O", "1a", 0.7366, 0, 0.4579], ["O", "1a", 0.7726, 0, 0.8355], ["O", "1a", 0.7987, 0, 0.3304], ["O", "1a", 0.8263, 0, 0.9601], ["O", "1a", 0.856, 0, 0.206], ["O", "1a", 0.8641, 0, 0.0832], ["O", "1b", 0.0136, 0.5, 0.4822], ["O", "1b", 0.0164, 0.5, 0.729], ["O", "1b", 0.0731, 0.5, 0.8528], ["O", "1b", 0.0749, 0.5, 0.3575], ["O", "1b", 0.1242, 0.5, 0.9781], ["O", "1b", 0.1383, 0.5, 0.2302], ["O", "1b", 0.1491, 0.5, 0.1045], ["O", "1b", 0.3058, 0.5, 0.5451], ["O", "1b", 0.3102, 0.5, 0.6655], ["O", "1b", 0.3417, 0.5, 0.7827], ["O", "1b", 0.3438, 0.5, 0.4268], ["O", "1b", 0.4635, 0.5, 0.3174], ["O", "1b", 0.5265, 0.5, 0.9648], ["O", "1b", 0.5485, 0.5, 0.2056], ["O", "1b", 0.5545, 0.5, 0.0827], ["O", "1b", 0.711, 0.5, 0.6464], ["O", "1b", 0.716, 0.5, 0.521], ["O", "1b", 0.7479, 0.5, 0.7728], ["O", "1b", 0.7666, 0.5, 0.3937], ["O", "1b", 0.7926, 0.5, 0.8976], ["O", "1b", 0.8311, 0.5, 0.2674], ["O", "1b", 0.8494, 0.5, 0.0217], ["O", "1b", 0.863, 0.5, 0.145], ["O", "1b", 0.9961, 0.5, 0.6066], ["O", "2c", 0.003, 0.166, 0.6064], ["O", "2c", 0.0105, 0.3344, 0.5449], ["O", "2c", 0.014, 0.3332, 0.6681], ["O", "2c", 0.0183, 0.1665, 0.4834], ["O", "2c", 0.0206, 0.1664, 0.7293], ["O", "2c", 0.0428, 0.3328, 0.4215], ["O", "2c", 0.0468, 0.3329, 0.791], ["O", "2c", 0.0773, 0.1677, 0.3579], ["O", "2c", 0.0812, 0.168, 0.8536], ["O", "2c", 0.0902, 0.3324, 0.9156], ["O", "2c", 0.1121, 0.3331, 0.295], ["O", "2c", 0.1232, 0.1679, 0.9787], ["O", "2c", 0.1378, 0.1669, 0.2303], ["O", "2c", 0.1419, 0.333, 0.0418], ["O", "2c", 0.1466, 0.333, 0.1671], ["O", "2c", 0.1499, 0.1688, 0.1042], ["O", "2c", 0.307, 0.2624, 0.5773], ["O", "2c", 0.3106, 0.2381, 0.638], ["O", "2c", 0.3122, 0.2409, 0.5179], ["O", "2c", 0.3208, 0.2614, 0.6985], ["O", "2c", 0.3246, 0.2598, 0.4596], ["O", "2c", 0.3348, 0.233, 0.7588], ["O", "2c", 0.3638, 0.2664, 0.8179], ["O", "2c", 0.3855, 0.2453, 0.4027], ["O", "2c", 0.4425, 0.2237, 0.8748], ["O", "2c", 0.4725, 0.2343, 0.3458], ["O", "2c", 0.5034, 0.2647, 0.9323], ["O", "2c", 0.5158, 0.262, 0.2889], ["O", "2c", 0.5359, 0.247, 0.9923], ["O", "2c", 0.5441, 0.2375, 0.2306], ["O", "2c", 0.5508, 0.2533, 0.0511], ["O", "2c", 0.5533, 0.2586, 0.1709], ["O", "2c", 0.5568, 0.244, 0.1112], ["O", "2c", 0.7079, 0.3332, 0.5842], ["O", "2c", 0.7115, 0.1661, 0.6468], ["O", "2c", 0.7136, 0.1671, 0.5208], ["O", "2c", 0.7211, 0.3339, 0.7097], ["O", "2c", 0.7383, 0.332, 0.4584], ["O", "2c", 0.7434, 0.1664, 0.7729], ["O", "2c", 0.7616, 0.167, 0.3941], ["O", "2c", 0.7718, 0.3321, 0.8356], ["O", "2c", 0.7912, 0.1664, 0.8978], ["O", "2c", 0.7923, 0.3322, 0.3305], ["O", "2c", 0.825, 0.3338, 0.9604], ["O", "2c", 0.8309, 0.1652, 0.2679], ["O", "2c", 0.8511, 0.167, 0.0217], ["O", "2c", 0.8588, 0.333, 0.206], ["O", "2c", 0.8642, 0.1667, 0.1446], ["O", "2c", 0.8661, 0.3326, 0.0832]]}}, "notes_on_the_results": {"notes": ["VASP was stopped at our time limit for one cycle."]}, "run_times": {"this_calculation": ["The learned potential PET-MAD, first guess at the structure, which DFT may not use (291 atoms): 5.5 min on 4 vCPUs (AMD EPYC).", "VASP, LAK single point, 3 runs (291 atoms): from 3.2 h to 4.9 h (both of those: 6 k-points, spin-polarised, light settings) on 32 vCPUs (AMD EPYC), summing to 12 h.", "The learned potential PET-OMat, finite-difference Hessian to precondition DFT's relaxation, 2 runs (291 atoms): 8.5 to 15 min each on 4 vCPUs.", "VASP, LAK relaxation (291 atoms, 6 k-points, 7 steps): 6.8 h on 32 vCPUs (AMD EPYC).", "VASP, LAK relaxation, unfinished (291 atoms, 4 k-points): 10 h on 32 vCPUs (AMD EPYC).", "VASP, LAK single point with band energies, unfinished, 3 runs (291 atoms): from 4.4 h (12 k-points) to 4.7 h (8 k-points) on 32 vCPUs, summing to 14 h.", "VASP, check of an input that wasn't run, unfinished: 2 s on 32 vCPUs (AMD EPYC).", "Together these used 1369 vCPU-hours."]}}